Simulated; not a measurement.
{"formula": "LiN3", "space_group": "C2/m", "property": "relaxed structure and ground state", "method": {"name": "r²SCAN+D4", "program": "dft", "in_general": "The crystal is relaxed with density functional theory in a plane-wave PAW code, using r²SCAN+D4, with spin. That is r²SCAN, a meta-GGA functional, with the D4 correction for dispersion forces. DFT starts from a learned potential's guess (PET-MAD or PET-OMat) where that lies near the starting structure, and from the starting structure too where the guess goes far. A few collinear magnetic orders are tried wherever a moment survives, and the relaxation keeps the starting symmetry unless such an order lowers it. All this is at 0 K, for perfectly ordered crystals, without zero-point energy, spin–orbit coupling or a Hubbard U. D4 adds an attraction between pairs of atoms, whose strength goes by their elements, their numbers of neighbours and their estimated charges, and a term for triples. For many elements the pairs' strength can change abruptly with the number of neighbours, which put steps of up to 40 meV per atom in the energies of their measured crystals as we scaled the cells. Such steps turned up with Be, Na, Mg, K, Ca, Cr, Mn, Fe, Co, Ni, Rb, Sr, Tc, Ru, Pd, In, Sn, Cs, Ba, Eu, Re, Os, Tl and Pb, though seldom with some of them. Smaller ones, of up to about 7 meV per atom, also turned up with some of the other elements, most often Mo and W.", "caveats": ["r²SCAN makes azides too stable beside N₂. In our tests without dispersion, 11 metal azides all came out below their measured formation enthalpies (Gray and Waddington, 1956, Proc. R. Soc. Lond. A 235, 106), by 0.5 to 1.1 eV for each N₃ group. So an azide can seem stable though the real one would release energy by giving off N₂."]}, "notes": ["r²SCAN makes azides too stable beside N₂. In our tests without dispersion, 11 metal azides all came out below their measured formation enthalpies (Gray and Waddington, 1956, Proc. R. Soc. Lond. A 235, 106), by 0.5 to 1.1 eV for each N₃ group. So an azide can seem stable though the real one would release energy by giving off N₂."], "values": {"volume_Å3_per_atom": 10.53, "density_g_per_cm3": 1.93, "formation_energy_eV_per_atom": -0.202, "band_gap_eV": 4.14, "least_direct_gap_eV": 4.61, "magnetic_order": "none"}, "structure": {"cell": {"a": 5.508, "b": 3.278, "c": 4.826, "beta": 104.76}, "sites": [["Li", "2a", 0, 0, 0], ["N", "2d", 0, 0.5, 0.5], ["N", "4i", 0.384, 0, 0.2602]], "relaxed_in": "r²SCAN+D4", "starting_structure": "a calculated one from the Materials Project", "before_relaxation": {"space_group": "C2/m", "cell": {"a": 5.503, "b": 3.269, "c": 4.84, "beta": 104.78}, "sites": [["Li", "2a", 0, 0, 0], ["N", "2d", 0, 0.5, 0.5], ["N", "4i", 0.3846, 0, 0.2592]]}}, "notes_on_the_results": {"notes": ["Relaxed LiN₃: space group C2/m, 4 atoms in the primitive cell, 10.53 Å³ per atom, 1.93 g/cm³", "Neighbours: Li has 6 N (2 at 2.17 and 4 at 2.25 Å) [LiN₆ octahedron, angles 87 to 93°]. N1 has 2 N at 1.17 Å (180° apart). N2 has 1 N at 1.17 Å and 3 Li (1 at 2.17 and 2 at 2.25 Å). The shortest Li–Li distance is 3.20 Å.", "Formation energy: −0.202 eV per atom, from bcc Li (space group Im-3m) and N₂ molecules.", "Magnetism: no moments survive from a start with parallel spins.", "Band gap (r²SCAN+D4): 4.14 eV, indirect, from the zone-boundary point k = (0, 0, 0.5) to the zone-boundary point k = (1, 0, −0.5). The least direct gap is 4.61 eV, at the zone-boundary point k = (0.5, 0.5, −0.5). Here k is in the reciprocal axes of the conventional cell."]}, "run_times": {"this_calculation": ["r²SCAN+D4 single point, 2 runs (4 atoms): 3 s (196 k-points, spin-polarised) and 5 s (968 k-points) on 4 vCPUs (AMD EPYC).", "r²SCAN+D4 relaxation (4 atoms, 196 k-points, 7 steps): 5 s on 4 vCPUs (AMD EPYC).", "r²SCAN+D4 single point with band energies, 4 runs (4 atoms, 196 k-points): from 3 s (bands at 69 k-points) to 5 s (bands at 357 k-points) on 4 vCPUs (AMD EPYC), summing to 14 s.", "Together these used 1.8 vCPU-minutes."]}}